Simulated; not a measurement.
{"formula": "K2Pd(SeO4)2", "space_group": "P-1", "property": "refractive index and optical absorption", "method": {"name": "r²SCAN by independent particles, moved to HSE06's gap, without excitons, local fields, phonons or spin–orbit coupling", "program": "dft", "known_error": "In our tests on 54 crystals with direct gaps over 1.2 eV, it missed the refractive index measured below the gap by 3% on average, while Abbe numbers were about a quarter too high, and absorption near the edge was often only half the measured."}, "notes": ["If this gap lies between the filled and the empty d levels of Pd, excitations within that shell can absorb light far below it.", "The onsets share the error of HSE06's gap. We have no test on such crystals, and in our tests on nine compounds of Pd, Pt or Ir without moments, none an oxide, fluoride or chloride, HSE06 missed the measured gap by 0.3 eV on average, either way.", "Coordinates of k are in the reciprocal axes of the conventional cell.", "The remaining notes are on the crystal's structure and ground state.", "In our tests on compounds of Rh, Ir, Pd, Pt or Au with oxygen or a halogen, the gap in r²SCAN was typically 30 to 50% narrower than HSE06's, which may itself be too wide."], "caution": "Some of these results are doubtful; see the notes after them.", "structure": {"cell": {"a": 5.039, "b": 6.915, "c": 7.566, "alpha": 73.83, "beta": 84.11, "gamma": 71.35}, "sites": [["K", "2i", 0.312, 0.3082, 0.3014], ["Pd", "1a", 0, 0, 0], ["Se", "2i", 0.4063, 0.2641, 0.7915], ["O", "2i", 0.2359, 0.1892, 0.9907], ["O", "2i", 0.2856, 0.7364, 0.1391], ["O", "2i", 0.2543, 0.5105, 0.689], ["O", "2i", 0.4402, 0.1065, 0.6615]], "relaxed_in": "r²SCAN", "starting_structure": "a calculated one from the Open Quantum Materials Database"}, "values": {"refractive_index_at_long_wavelengths": 1.65, "electronic_permittivity": 2.74, "refractive_index_at_589_nm": 1.68, "refractive_index_at_589_nm_by_polarisation": {"at 24° from c": 1.59, "at 24° from b": 1.72, "at 31° from a": 1.73}, "birefringence_at_long_wavelengths": 0.115, "birefringence_at_589_nm": 0.135, "abbe_number": 33, "onset_of_direct_absorption_at_1_per_μm_eV": 3.98, "onset_above_band_gap_eV": 0.13, "onset_of_direct_absorption_at_10_per_μm_eV": 5.38, "direct_absorption_at_589_nm_per_μm": 0, "efficiency_of_an_ideal_solar_cell_0.5_μm_thick_by_direct_absorption_percent": 0.1}, "ground_state": {"method": "r²SCAN", "program": "dft", "energy_above_hull_meV_per_atom": 0, "magnetic_order": "none"}, "notes_on_the_results": {"notes": ["Every transition is moved up by 1.65 eV, which makes the least direct gap 3.85 eV, as in HSE06. That is also its band gap.", "The transition across r²SCAN's least direct gap, at the zone-boundary point k = (0.5, 0.5, 0), is forbidden or nearly so: its Kane energy 2|p|²/m is under 0.01 eV. No transition at that point up to 3.0 eV higher has a mean Kane energy of 1 eV.", "Some polarisation reaches 1 per μm at 3.89 eV, but from 4.87 to 5.18 eV none does, and only at 5.58 eV do they all. The first polarisation lies at 5° from a and the last at 24° from c, 85° apart. In between, the strongest absorption falls back to 0.00 per μm, at 5.02 eV.", "Up to 11 eV, the mean ε₂, smoothed by 0.1 eV, has 5 peaks, of which the lowest in energy and the most prominent are 0.41 at 4.1 eV, 1.6 at 5.6 eV, 2.7 at 6.7 eV and 2.6 at 10.5 eV.", "Spin–orbit coupling, which is left out, narrows the band gap by 0.06 eV, and may move the onsets by as much.", "A weaker band lies below the main absorption, and the onset at 1 per μm may be either's.", "The remaining notes are on the crystal's structure and ground state.", "The crystal's relaxation moved far from the starting structure."]}, "run_times": {"this_property": ["HSE06 single point with band energies (13 atoms, 60 k-points, bands at 6 k-points): 14 s on 16 vCPUs (AMD EPYC).", "r²SCAN single point with independent-particle optics (13 atoms, 72 k-points, 111 bands, k·p interpolation between the k-points): 2.2 min on 4 vCPUs (Intel Xeon).", "r²SCAN single point with independent-particle optics (13 atoms, 72 k-points, 1 k-point for the optics, 26 empty bands): 29 s on 4 vCPUs (Intel Xeon).", "Together these used 15 vCPU-minutes."]}}